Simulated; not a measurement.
{"formula": "Hf4Co3Rh", "space_group": "R-3m", "property": "relaxed structure and formation energy", "method": {"name": "r²SCAN", "program": "our DFT code", "known_error": "On magnetic metals in our tests, it missed measured formation enthalpies by 0.08 eV per atom and volumes by 2% on average. Its competing phases and elements may have used any of our builds. Put on one zero, their energies agreed within 0.13 meV per atom in nine of ten, but about one magnetic run in fifty ended in another state."}, "notes": ["A learned potential took the relaxation's first steps, and DFT finished it. No distortion of lower symmetry was looked for, except any that an order of spins or orbitals brings, so the crystal may be unstable against one.", "The values with spin–orbit coupling rest on a further run, with no atom moved and the spins started along c. All the others leave it out. In our tests on six compounds, our DFT code and VASP differed by 0.01 eV per atom on average in the coupling's effect on the formation energy.", "The hull is built from a list of measured and predicted phases of these elements, in the same method. Most of those were relaxed by a learned potential and then loosely by DFT, which in a few left the potential's cell as it was.", "In our tests the cohesive energies of 22 transition metals missed by 0.4 eV per atom on average, and a compound carries its elements' errors in proportion.", "The states at the Fermi level are averaged over about 0.1 eV.", "A label such as Hf1 counts that element's sites, in the structure's order.", "The formation energy is relative to hcp Hf, ferromagnetic fcc Co (lower in r²SCAN than its usual form) and fcc Rh.", "Our list of phases has no other structure of this formula, so none was compared.", "r²SCAN puts the magnetic metals Cr, Fe and Co too low in energy beside many of their compounds, so one that has been made can seem unstable, most of all where that element is among its competing phases. In our tests, the formation energies of CoSb, Co₂P, Zr₂Co, HfCo₂, FeGe, FeSi and Cr₃Si lay about 0.1 to 0.2 eV per atom above measured ones, but those of Pt's alloys with Cr or Fe (CrPt₃, FePt, FePt₃ and Fe₃Pt) lay about as far below.", "r²SCAN can give a metal moments that are too large, or that the real one lacks, and can choose the wrong order."], "structure": {"cell": {"a": 4.517, "c": 22.161}, "sites": [["Hf", "6c", 0, 0, 0.1232], ["Hf", "6c", 0, 0, 0.373], ["Co", "3a", 0, 0, 0], ["Co", "6c", 0, 0, 0.2504], ["Rh", "3b", 0, 0, 0.5]], "relaxed_in": "r²SCAN", "before_relaxation": {"source": "a calculated one from the Alexandria database", "space_group": "R-3m", "cell": {"a": 4.51, "c": 22.015}, "sites": [["Hf", "6c", 0, 0, 0.1224], ["Hf", "6c", 0, 0, 0.3725], ["Co", "3a", 0, 0, 0], ["Co", "6c", 0, 0, 0.2499], ["Rh", "3b", 0, 0, 0.5]]}}, "values": {"formation_energy_eV_per_atom": -0.527, "energy_above_hull_meV_per_atom": 19, "cohesive_energy_eV_per_atom": 6.16, "band_gap_eV": 0.0, "states_at_fermi_level_per_eV_per_atom": 0.41, "unenhanced_sommerfeld_coefficient_mJ_per_K2_per_mol_of_atoms": 0.96, "density_g_per_cm3": 12.64, "volume_Å3_per_atom": 16.32, "magnetic_order": "ferromagnetic", "kind_of_order_is_decided_in_this_method": true, "net_moment_μB_per_formula_unit": 3.74, "formation_energy_with_spin_orbit_eV_per_atom": -0.537, "band_gap_with_spin_orbit_eV": 0.0, "states_at_fermi_level_with_spin_orbit_per_eV_per_atom": 0.37, "dimensions_of_bonding": 3, "is_polar": false, "nearest_neighbours_Å": {"Hf–Co": 2.72, "Hf–Rh": 2.78}, "neighbours": {"Hf1": "5 Co (1 at 2.73, 3 at 2.76 and 1 at 2.82 Å), 3 Rh at 2.78 Å and 6 Hf (3 at 3.20 and 3 at 3.24 Å)", "Hf2": "7 Co (1 at 2.72, 3 at 2.75 and 3 at 2.78 Å), 1 Rh at 2.81 Å and 6 Hf (3 at 3.14 and 3 at 3.20 Å)", "Co1": "8 Hf (2 at 2.73 and 6 at 2.75 Å) and 6 Co at 3.19 Å", "Co2": "8 Hf at 2.72 to 2.82 Å, 3 Co at 3.19 Å and 3 Rh at 3.20 Å", "Rh": "8 Hf (6 at 2.78 and 2 at 2.81 Å) and 6 Co at 3.20 Å"}, "lowest_mixture_of_other_formulas": [{"formula": "HfCo", "space_group": "Pm-3m", "share_of_atoms": 0.75, "formation_energy_eV_per_atom": -0.412, "structure_is_from": "the Materials Project"}, {"formula": "HfRh", "space_group": "Cmcm", "share_of_atoms": 0.25, "formation_energy_eV_per_atom": -0.946, "structure_is_by_analogy": true}], "energy_above_that_mixture_meV_per_atom": 19}, "run_times": {"relaxation_and_ground_state": ["The learned potential PET-OMat, first guess at the structure, which DFT may not use (8 atoms): 13 s on 4 vCPUs (AMD EPYC).", "Our DFT code, r²SCAN single point, 9 runs: from 10 s (8 atoms, 108 k-points, spin-polarised) to 56 s (16 atoms, 128 k-points, spin-polarised, light settings) on 4 vCPUs (AMD EPYC), summing to 3.7 min.", "Our DFT code, r²SCAN single point, 8 runs (spin-polarised): from 15 s (16 atoms, 128 k-points, light settings) to 2.3 min (32 atoms, 168 k-points) on 16 vCPUs (AMD EPYC), summing to 5.5 min.", "Our DFT code, r²SCAN relaxation, 5 runs (spin-polarised): from 18 s (8 atoms, 338 k-points, 5 steps) to 3.3 min (32 atoms, 168 k-points, 4 steps) on 16 vCPUs (AMD EPYC), summing to 6.8 min.", "Our DFT code, r²SCAN single point with band energies (8 atoms, 864 k-points, bands at 180 k-points, spin-polarised): 41 s on 16 vCPUs (AMD EPYC).", "Our DFT code, r²SCAN single point with density of states (8 atoms, 196 k-points, 1,568-point k-mesh for the density of states, spin-polarised): 17 s on 16 vCPUs (AMD EPYC).", "Our DFT code, r²SCAN+SOC single point with density of states (8 atoms, 196 k-points, 1,568-point k-mesh for the density of states): 44 s on 16 vCPUs (AMD EPYC).", "Together these used 4.0 vCPU-hours."]}}